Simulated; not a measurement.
{"formula": "Hf2PtN", "space_group": "Cmcm", "property": "relaxed structure and formation energy", "method": {"name": "r²SCAN", "program": "dft", "known_error": "On compounds other than oxides and halides in our tests, it missed measured formation enthalpies by 0.06 eV per atom and volumes by 1.6% on average. Its competing phases and elements may have used any of our builds. Put on one zero, their energies agreed within 0.13 meV per atom in nine of ten, but about one magnetic run in fifty ended in another state."}, "notes": ["A learned potential took the relaxation's first steps, and DFT finished it. No distortion of lower symmetry was looked for, except any that an order of spins or orbitals brings, so the crystal may be unstable against one.", "The values with spin–orbit coupling rest on a further run, with no atom moved. All the others leave it out.", "The hull is built from a list of measured and predicted phases of these elements, in the same method. Most of those were relaxed by a learned potential and then loosely by DFT, which in a few left the potential's cell as it was.", "In our tests the cohesive energies of 22 transition metals missed by 0.4 eV per atom on average, and a compound carries its elements' errors in proportion.", "The states at the Fermi level are averaged over about 0.1 eV.", "A label such as Hf1 counts that element's sites, in the structure's order.", "The formation energy is relative to hcp Hf, fcc Pt and N₂ molecules.", "Our list of phases has no other structure of this formula, so none was compared."], "structure": {"cell": {"a": 3.171, "b": 16.767, "c": 4.504}, "sites": [["Hf", "4c", 0, 0.1003, 0.25], ["Hf", "4c", 0, 0.2912, 0.25], ["Pt", "4c", 0, 0.4533, 0.25], ["N", "4c", 0, 0.6984, 0.25]], "relaxed_in": "r²SCAN", "before_relaxation": {"source": "a calculated one from the Alexandria database", "space_group": "Cmcm", "cell": {"a": 3.181, "b": 16.871, "c": 4.516}, "sites": [["Hf", "4c", 0, 0.1007, 0.25], ["Hf", "4c", 0, 0.2906, 0.25], ["Pt", "4c", 0, 0.4524, 0.25], ["N", "4c", 0, 0.6982, 0.25]]}}, "values": {"formation_energy_eV_per_atom": -1.452, "energy_above_hull_meV_per_atom": 118, "cohesive_energy_eV_per_atom": 7.25, "band_gap_eV": 0.0, "states_at_fermi_level_per_eV_per_atom": 0.6, "unenhanced_sommerfeld_coefficient_mJ_per_K2_per_mol_of_atoms": 1.42, "density_g_per_cm3": 15.7, "volume_Å3_per_atom": 14.97, "magnetic_order": "none", "formation_energy_with_spin_orbit_eV_per_atom": -1.447, "band_gap_with_spin_orbit_eV": 0.0, "states_at_fermi_level_with_spin_orbit_per_eV_per_atom": 0.59, "dimensions_of_bonding": 3, "is_polar": false, "nearest_neighbours_Å": {"Hf–N": 2.22, "Hf–Pt": 2.72}, "neighbours": {"Hf1": "2 N at 2.28 Å (88° apart), 6 Pt (4 at 2.90 and 2 at 2.93 Å) and 7 Hf (2 at 3.17, 1 at 3.20 and 4 at 3.30 Å)", "Hf2": "4 N (2 at 2.22 and 2 at 2.26 Å), 1 Pt at 2.72 Å and 11 Hf at 3.08 to 3.30 Å", "Pt": "7 Hf (1 at 2.72, 4 at 2.90 and 2 at 2.93 Å) and 4 Pt (2 at 2.74 and 2 at 3.17 Å)", "N": "6 Hf (2 at 2.22, 2 at 2.26 and 2 at 2.28 Å) [NHf₆ octahedron, angles 87 to 93°]"}, "lowest_mixture_of_other_formulas": [{"formula": "HfN", "space_group": "P6_3/mmc", "share_of_atoms": 0.5, "formation_energy_eV_per_atom": -1.918, "structure_is_from": "OQMD"}, {"formula": "HfPt", "space_group": "Cmcm", "share_of_atoms": 0.5, "formation_energy_eV_per_atom": -1.221, "structure_is_from": "the Materials Project"}], "energy_above_that_mixture_meV_per_atom": 118}, "notes_on_the_results": {"notes": ["Through its 2 N, Hf1 shares an edge with 1 Hf, and corners with 8 Hf (Hf–N–Hf 88 to 178°). Through its 4 N, Hf2 shares edges with 5 Hf, and corners with 10 Hf (Hf–N–Hf 91 to 178°). That count leaves out Pt.", "The HfN in the mixture lies 39 meV per atom below a measured form, which is in space group Fm-3m (COD 1539063).", "No lower state came from starting with parallel or opposed spins."]}, "run_times": {"relaxation_and_ground_state": ["The learned potential PET-MAD, first guess at the structure, which DFT may not use (8 atoms): 12 s on 4 vCPUs (AMD EPYC).", "r²SCAN single point, 8 runs (8 atoms): from 16 s (336 k-points, light settings) to 51 s (336 k-points, spin-polarised, light settings) on 4 vCPUs (Intel Xeon), summing to 3.9 min.", "r²SCAN single point, 4 runs (16 atoms, spin-polarised, light settings): from 11 s to 28 s (both of those: 168 k-points) on 16 vCPUs, summing to 84 s.", "r²SCAN relaxation, 2 runs (8 atoms): 12 s (336 k-points, 7 steps) and 15 s (972 k-points, 5 steps) on 16 vCPUs (Intel Xeon).", "r²SCAN single point with band energies (8 atoms, 384 k-points, bands at 319 k-points): 15 s on 16 vCPUs (Intel Xeon).", "r²SCAN single point with density of states (8 atoms, 189 k-points, 1,512-point k-mesh for the density of states): 6 s on 16 vCPUs (Intel Xeon).", "r²SCAN+SOC single point with density of states (8 atoms, 189 k-points, 1,512-point k-mesh for the density of states): 26 s on 16 vCPUs (Intel Xeon).", "Together these used 59 vCPU-minutes."]}}